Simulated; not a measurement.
{"formula": "La2MgGeO6", "space_group": "R-3", "property": "second-order optical susceptibility", "method": {"name": "the symmetry of the structure as r²SCAN relaxed it, within 0.03 Å", "program": "dft", "known_error": "It is exact for that structure, but the relaxation can lose a weak distortion, and can't find one that the starting structure's symmetry forbids."}, "notes": ["The remaining notes are on the crystal's structure and ground state.", "The gap in r²SCAN is typically 20 to 30% too narrow, by our tests."], "structure": {"cell": {"a": 5.521, "c": 13.334}, "sites": [["La", "6c", 0, 0, 0.2506], ["Mg", "3a", 0, 0, 0], ["Ge", "3b", 0, 0, 0.5], ["O", "18f", 0.0148, 0.4494, 0.2477]], "relaxed_in": "r²SCAN", "starting_structure": "a measured one from the Crystallography Open Database"}, "values": {"powder_d_pm_per_V": 0.0, "largest_d_with_pump_and_harmonic_polarised_alike_pm_per_V": 0.0}, "ground_state": {"method": "r²SCAN", "program": "dft", "energy_above_hull_meV_per_atom": 0, "magnetic_order": "none"}, "notes_on_the_results": {"notes": ["It is zero, since the crystal has an inversion centre.", "The remaining notes are on the crystal's structure and ground state.", "The crystal's relaxation began in space group R3 with 10 atoms in the primitive cell, and ended within 0.03 Å of the higher symmetry of space group R-3."]}}